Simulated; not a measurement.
{"formula": "Ca6P3O", "space_group": "Cmc2_1", "property": "band gap", "method": {"name": "HSE06, without phonons or spin–orbit coupling", "program": "dft", "known_error": "In our tests HSE06 left no gap in two magnets that are measured to have one of about 1 eV or more."}, "notes": ["The calculation keeps the crystal's symmetry, so it could miss a gap that needs orbitals or charges to order, or atoms to pair."], "caution": "The crystal's structure or ground state is in some doubt; see the notes after the results.", "values": {"band_gap_eV": 0.0}, "structure": {"cell": {"a": 11.118, "b": 13.734, "c": 6.687}, "sites": [["Ca", "4a", 0, 0.0413, 0], ["Ca", "4a", 0, 0.2174, 0.4853], ["Ca", "8b", 0.1485, 0.2616, 1.0004], ["Ca", "8b", 0.1561, 0.4812, 0.4696], ["P", "4a", 0, 0.3844, 0.7511], ["P", "8b", 0.1828, 0.1067, 0.6972], ["O", "4a", 0, 0.1822, 0.1586]], "relaxed_in": "r²SCAN+rVV10", "starting_structure": "a calculated one from the Alexandria database"}, "ground_state": {"method": "r²SCAN+rVV10", "program": "dft", "energy_above_hull_meV_per_atom": 115, "band_gap_eV": 0.0, "magnetic_order": "ferromagnetic", "kind_of_order_is_decided_in_this_method": false}, "notes_on_the_results": {"notes": ["Neither spin has a gap at the Fermi level in HSE06.", "The remaining notes are on the crystal's structure and ground state.", "The magnetic order is undecided, since a rougher run with opposed spins, which are slight within the atomic spheres, ended near or below parallel spins and wasn't followed up. DFT often gives a metal weak moments that the real one lacks, so this one's may not be real."]}, "run_times": {"this_property": ["HSE06 single point with band energies (20 atoms, 36 k-points, bands at 8 k-points, spin-polarised): 98 s on 32 vCPUs (Intel Xeon)."]}}